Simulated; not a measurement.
{"material": "amorphous SiO₂/largely crystalline HfO₂ with an oxide layer of 75% Pr and 25% Zr", "family": "dipole layers between amorphous silica and largely crystalline hafnia", "design": {"dopant": "Zr", "codopant": "Pr", "share": 75}, "added_cations_1e14_per_cm2": {"Pr": 5.44, "Zr": 1.81}, "method": "Learned potentials made this structure. NEP89 quenched the two films, and PET-MAD relaxed them, and then, with every mass set to 25 u, melted the middle of the stack at 5000 K, held it at 3200 K for 4.5 ps, cooled it to 1400 K in 9 ps and then to 100 K, and relaxed it. r²SCAN in our DFT code at 500 eV (PAW, Γ point, dipole correction) then relaxed it for up to 12 steps, towards 0.12 eV/Å. Atoms tagged 0 stayed where the potentials put them, and those tagged 2 moved as one body. The undoped stacks' and crystalline oxides' values were calculated beforehand in our DFT code, with the same PAW files. A threshold shift is the vacuum step of a blank, which is the same stack with a layer of HfO₂, less this stack's. The learned potential is poor for open 4f shells, so it melted La in place of Pr, and only the DFT relaxation tells the two apart. There Pr is trivalent, with its 4f electrons held in the core, so their levels are left out of the gap.", "check_against_measurements": "This method missed its check: for six elements, differences between mean shifts were 0.32 V off, where 0.25 was allowed and predicting no change gives 0.44. That supports a large change's direction, and not its size. The other quantities are unchecked. No measured shift was compared for Pr. No measured shift was compared for Zr.", "limits": "There is no silicon channel, gate metal or fixed charge, and the layer was put at the interface by hand. The potentials have no explicit long-range electrostatics. PET-MAD's energies favour large dipoles more than r²SCAN's do, so it probably exaggerates differences between layers. The slab's free faces can set its gap. The melt's height is fixed by an assumed volume for each oxide, which the added thickness mostly repeats.", "note": "This is one small glass. Its step scatters from glass to glass by 0.6 to 1.2 V, depending on the layer, so only the mean of many is a prediction. A state's shares are as our DFT code divides it among the atoms, and another division would give other shares.", "caution": "Some of these results are doubtful; see the notes after them.", "zero_of_the_shifts": "The blank only adds HfO₂ to HfO₂, which should shift nothing, yet its vacuum step lies 0.26 ± 0.05 V from that of the stack with no layer, for an unknown cause. So the zero of these shifts is unsure by about that much, and those from the blank were mostly more negative than the measured ones.", "threshold_shift_of_all_cells_V": {"mean": -0.411, "standard_error": 0.062, "cells": 128, "mean_from_the_stack_with_no_layer": -0.146}, "r2SCAN": {"vacuum_step_hafnia_less_silica_eV": -1.13, "slab_gap_eV": 3.959, "highest_filled_state_shares": {"O": 0.94, "Si": 0.0, "Hf": 0.06, "Pr": 0.0, "Zr": 0.0}, "lowest_empty_state_shares": {"O": 0.43, "Si": 0.02, "Hf": 0.26, "Pr": 0.25, "Zr": 0.04}, "threshold_shift_V": -0.488, "largest_force_left_eV_per_angstrom": 0.94, "dopants": {"Pr": {"effective_coordination_number": 5.03, "oxygen_bond_angstrom": 2.404, "share_of_its_oxygens_on_Si": 0.67, "share_of_its_oxygens_on_Hf": 0.52}, "Zr": {"effective_coordination_number": 5.14, "oxygen_bond_angstrom": 2.067, "share_of_its_oxygens_on_Si": 0.55, "share_of_its_oxygens_on_Hf": 0.36}}, "Si_O_Si_bridges": 38, "oxygens_on_one_Si": 20, "O_O_bonds": 0}, "structure_from_the_learned_potentials": {"cell_angstrom": [10.5, 10.5, 29.0], "elements": "O O O O Si O Si O O O O O Si O O Si Si Si O Si Si O O O Si O Si O O Si O O O Si O O O O O Si Si O O Si O O O O O Si Si O O O O O O Si Si O Si O O O Si Si O O Si O O Si O O Hf Hf O O O O O O O O O Hf Hf O Hf O Hf Hf Hf Hf O O Hf O Hf O O O O O O O O Hf Hf O Hf Hf Hf O O O Hf O O O O O O Hf O Hf O O O O O O Hf Hf O O O Hf O O O O Hf Hf O O O O O Pr O O O O O Pr O Pr Zr Pr O Pr Pr Zr O", "tags": "101100001101111010111001000011101101111100010001011101000000111001010010112112121122211212111222212212111212222211222221211211111212212111122212111111111111111111111", "positions_angstrom": [[3.737, 7.156, 13.186], [8.443, 6.073, 7.567], [7.914, 3.704, 19.426], [4.511, 9.336, 10.58], [9.724, 2.888, 8.048], [2.887, 0.908, 7.753], [4.263, 3.494, 6.72], [10.034, 6.24, 5.557], [0.734, 9.272, 9.87], [0.162, 0.733, 11.51], [4.219, 4.968, 6.054], [9.746, 6.38, 10.187], [3.583, 1.798, 8.949], [4.943, 5.897, 10.034], [10.072, 2.547, 14.517], [7.697, 0.242, 5.578], [9.927, 2.124, 10.957], [8.454, 5.959, 5.934], [5.898, 0.818, 11.723], [2.122, 3.676, 10.735], [3.405, 2.237, 15.526], [3.634, 6.554, 7.915], [2.22, 6.694, 5.751], [8.833, 2.435, 12.103], [1.938, 1.7, 6.666], [7.77, 4.581, 5.343], [6.352, 8.117, 5.837], [4.83, 7.526, 5.693], [7.522, 5.093, 9.785], [5.582, 0.04, 10.366], [6.116, 4.956, 12.127], [3.028, 2.708, 5.964], [8.917, 8.772, 8.676], [8.927, 5.553, 9.049], [8.655, 2.882, 6.861], [9.402, 1.976, 9.422], [4.928, 8.222, 15.422], [2.413, 4.782, 9.585], [2.713, 2.21, 10.288], [8.795, 3.064, 13.625], [7.491, 9.409, 8.221], [9.236, 10.458, 5.134], [0.541, 7.594, 7.652], [0.036, 9.6, 11.295], [6.641, 9.567, 5.105], [3.904, 3.24, 8.313], [10.012, 4.357, 8.683], [6.853, 9.904, 9.605], [6.643, 8.289, 7.42], [3.425, 6.088, 9.459], [6.406, 5.786, 10.783], [1.124, 8.927, 12.317], [7.672, 0.173, 7.212], [9.033, 9.117, 11.493], [0.144, 10.117, 7.419], [0.609, 8.67, 5.25], [5.844, 3.1, 6.549], [0.024, 8.908, 8.5], [0.727, 7.261, 6.051], [7.322, 1.73, 5.026], [7.864, 8.174, 12.21], [0.505, 3.37, 11.032], [2.633, 7.133, 10.411], [1.306, 0.767, 5.494], [0.179, 10.134, 5.789], [3.616, 7.432, 14.805], [0.671, 2.4, 7.467], [7.004, 7.28, 11.149], [3.73, 6.478, 6.318], [7.495, 7.1, 5.291], [4.942, 1.075, 9.306], [7.357, 3.101, 5.932], [8.658, 4.82, 16.572], [3.641, 10.435, 18.797], [7.448, 7.113, 23.546], [1.098, 3.499, 19.875], [3.061, 2.208, 13.93], [8.596, 1.864, 23.974], [8.804, 7.193, 13.133], [8.922, 3.615, 22.161], [2.491, 4.421, 12.116], [4.162, 7.335, 17.8], [3.346, 5.36, 23.972], [0.949, 3.611, 21.968], [0.91, 8.863, 23.927], [8.761, 1.832, 18.95], [3.606, 9.37, 17.031], [8.598, 8.862, 23.974], [5.896, 3.657, 19.788], [6.197, 3.616, 21.962], [8.646, 6.207, 14.947], [1.66, 10.379, 19.571], [6.266, 7.467, 16.917], [7.449, 3.614, 23.548], [3.352, 8.867, 23.971], [6.156, 8.865, 23.915], [4.788, 8.866, 22.441], [10.418, 0.802, 18.221], [10.04, 8.864, 22.452], [3.351, 1.864, 23.97], [4.837, 3.024, 15.488], [3.668, 3.614, 22.153], [1.654, 9.322, 17.782], [10.31, 6.803, 18.052], [8.072, 7.853, 16.082], [3.672, 7.114, 22.161], [4.828, 5.293, 20.283], [4.788, 1.866, 22.441], [7.452, 0.112, 23.547], [0.907, 1.865, 23.929], [10.039, 1.865, 22.453], [2.201, 3.612, 23.551], [5.576, 10.417, 19.548], [7.49, 0.428, 19.22], [8.921, 7.117, 22.156], [6.151, 5.364, 23.918], [2.201, 7.114, 23.552], [6.198, 7.112, 21.96], [0.95, 7.116, 21.967], [7.201, 6.443, 18.403], [3.671, 0.116, 22.154], [2.184, 5.684, 19.321], [5.142, 1.871, 20.242], [2.206, 0.113, 23.553], [8.987, 4.672, 13.476], [0.746, 7.151, 19.874], [8.5, 2.216, 16.954], [5.039, 8.673, 20.332], [5.754, 9.377, 17.647], [0.904, 5.368, 23.919], [2.067, 2.865, 16.282], [8.594, 5.366, 23.971], [4.785, 5.363, 22.443], [0.005, 2.09, 16.449], [6.155, 1.866, 23.914], [2.409, 8.336, 20.065], [10.119, 5.391, 20.285], [8.849, 5.339, 18.516], [10.411, 8.99, 20.043], [8.924, 0.114, 22.162], [0.95, 0.113, 21.972], [6.199, 0.113, 21.961], [3.912, 7.044, 19.721], [10.035, 5.367, 22.447], [0.114, 6.253, 15.106], [2.448, 8.382, 15.434], [3.61, 9.937, 13.16], [6.918, 9.063, 13.127], [6.503, 5.623, 15.525], [0.155, 5.905, 12.127], [2.11, 1.889, 19.691], [3.416, 5.884, 15.306], [10.096, 2.193, 20.394], [0.22, 0.244, 15.695], [7.381, 2.71, 14.365], [5.688, 0.262, 13.804], [5.794, 3.532, 17.844], [1.56, 5.523, 16.673], [3.223, 8.512, 11.757], [4.395, 4.542, 13.458], [0.122, 3.712, 18.086], [9.918, 9.155, 17.209], [1.671, 0.312, 13.888], [6.829, 3.679, 16.182], [3.577, 0.633, 15.929]]}, "structure_after_r2SCAN": {"cell_angstrom": [10.5, 10.5, 29.0], "elements": "O O O O Si O Si O O O O O Si O O Si Si Si O Si Si O O O Si O Si O O Si O O O Si O O O O O Si Si O O Si O O O O O Si Si O O O O O O Si Si O Si O O O Si Si O O Si O O Si O O Hf Hf O O O O O O O O O Hf Hf O Hf O Hf Hf Hf Hf O O Hf O Hf O O O O O O O O Hf Hf O Hf Hf Hf O O O Hf O O O O O O Hf O Hf O O O O O O Hf Hf O O O Hf O O O O Hf Hf O O O O O Pr O O O O O Pr O Pr Zr Pr O Pr Pr Zr O", "tags": "101100001101111010111001000011101101111100010001011101000000111001010010112112121122211212111222212212111212222211222221211211111212212111122212111111111111111111111", "positions_angstrom": [[3.913, 7.176, 13.346], [8.443, 6.073, 7.567], [8.688, 3.624, 19.294], [4.536, 9.335, 10.642], [9.724, 2.888, 8.048], [2.887, 0.908, 7.753], [4.263, 3.494, 6.72], [10.034, 6.24, 5.557], [0.804, 9.241, 9.834], [0.289, 0.833, 11.315], [4.219, 4.968, 6.054], [9.851, 6.46, 10.073], [3.642, 1.766, 8.924], [5.076, 6.05, 10.033], [10.541, 2.465, 14.185], [7.697, 0.242, 5.578], [10.0, 2.206, 10.836], [8.454, 5.959, 5.934], [6.027, 0.802, 11.718], [2.28, 3.637, 10.75], [4.103, 2.18, 15.562], [3.634, 6.554, 7.915], [2.22, 6.694, 5.751], [8.955, 2.535, 11.998], [1.938, 1.7, 6.666], [7.77, 4.581, 5.343], [6.352, 8.117, 5.837], [4.83, 7.526, 5.693], [7.599, 5.126, 9.78], [5.625, 0.027, 10.396], [6.294, 5.054, 12.114], [3.028, 2.708, 5.964], [8.922, 8.781, 8.673], [8.978, 5.589, 9.029], [8.655, 2.882, 6.861], [9.381, 1.968, 9.369], [5.378, 8.27, 15.397], [2.576, 4.818, 9.696], [2.806, 2.146, 10.306], [9.192, 3.144, 13.506], [7.491, 9.409, 8.221], [9.236, 10.458, 5.134], [0.541, 7.594, 7.652], [0.162, 9.678, 11.249], [6.641, 9.567, 5.105], [3.904, 3.24, 8.313], [10.012, 4.357, 8.683], [6.867, 9.873, 9.61], [6.643, 8.289, 7.42], [3.53, 6.176, 9.513], [6.549, 5.883, 10.783], [1.307, 9.189, 12.302], [7.672, 0.173, 7.212], [9.163, 9.245, 11.501], [0.144, 10.117, 7.419], [0.609, 8.67, 5.25], [5.844, 3.1, 6.549], [0.024, 8.908, 8.5], [0.727, 7.261, 6.051], [7.322, 1.73, 5.026], [8.117, 8.175, 12.231], [0.636, 3.404, 10.924], [2.691, 7.114, 10.565], [1.306, 0.767, 5.494], [0.179, 10.134, 5.789], [4.09, 7.328, 14.977], [0.671, 2.4, 7.467], [7.222, 7.338, 11.149], [3.73, 6.478, 6.318], [7.495, 7.1, 5.291], [4.985, 1.038, 9.294], [7.357, 3.101, 5.932], [9.417, 4.848, 16.479], [4.524, 10.205, 18.949], [8.303, 6.823, 23.472], [1.753, 3.154, 19.755], [3.932, 2.095, 13.91], [9.451, 1.573, 23.9], [9.194, 7.2, 13.013], [9.777, 3.325, 22.087], [2.693, 4.135, 12.224], [5.096, 7.27, 17.772], [4.201, 5.07, 23.897], [1.804, 3.32, 21.894], [1.764, 8.573, 23.852], [9.473, 1.724, 18.681], [4.387, 9.349, 17.116], [9.452, 8.571, 23.9], [6.701, 3.392, 19.744], [7.052, 3.325, 21.887], [9.254, 6.262, 14.897], [2.629, 10.061, 19.841], [7.062, 7.484, 16.878], [8.304, 3.323, 23.473], [4.207, 8.577, 23.896], [7.011, 8.575, 23.841], [5.643, 8.575, 22.367], [10.799, 0.648, 17.586], [10.895, 8.574, 22.378], [4.206, 1.574, 23.896], [5.394, 3.176, 15.54], [4.523, 3.323, 22.079], [2.48, 9.437, 17.932], [11.12, 6.698, 17.985], [8.844, 7.94, 15.981], [4.527, 6.824, 22.087], [5.646, 5.023, 20.22], [5.642, 1.575, 22.366], [8.306, -0.178, 23.473], [1.762, 1.575, 23.855], [10.894, 1.574, 22.379], [3.056, 3.322, 23.477], [6.435, 10.194, 19.587], [8.227, 0.425, 19.209], [9.776, 6.826, 22.082], [7.006, 5.074, 23.844], [3.056, 6.823, 23.477], [7.053, 6.822, 21.885], [1.805, 6.826, 21.893], [8.006, 6.471, 18.322], [4.526, -0.174, 22.08], [3.043, 5.621, 19.034], [5.918, 1.629, 20.233], [3.061, -0.177, 23.478], [9.581, 4.725, 13.394], [1.596, 6.934, 19.803], [9.042, 2.337, 16.713], [5.931, 8.388, 20.283], [6.539, 9.378, 17.582], [1.759, 5.078, 23.845], [2.64, 2.814, 16.055], [9.449, 5.076, 23.896], [5.64, 5.073, 22.369], [0.578, 2.04, 16.188], [7.01, 1.576, 23.84], [3.313, 8.073, 20.076], [10.987, 5.15, 20.183], [9.587, 5.297, 18.432], [11.341, 8.74, 20.207], [9.779, -0.177, 22.087], [1.805, -0.178, 21.897], [7.054, -0.177, 21.887], [4.798, 6.787, 19.624], [10.89, 5.077, 22.372], [0.709, 6.513, 15.085], [2.945, 7.995, 15.96], [3.717, 9.987, 13.251], [7.191, 8.966, 13.242], [7.217, 5.743, 15.595], [0.481, 6.009, 11.907], [2.831, 1.594, 19.619], [4.104, 5.747, 15.374], [10.817, 1.863, 20.216], [1.192, 0.35, 15.147], [7.821, 2.87, 14.31], [5.87, 0.166, 13.834], [6.468, 3.31, 17.834], [2.167, 5.366, 16.655], [3.348, 8.541, 11.965], [4.72, 4.429, 13.514], [0.85, 3.513, 17.938], [11.269, 8.901, 16.372], [1.992, 1.051, 13.199], [7.464, 3.708, 16.177], [4.48, 0.662, 16.076]]}, "notes_on_the_results": {"known_limit": "Where our DFT code holds a lanthanide's 4f shell in the core, it uses pslibrary's PAW files with an added f projector. That projector was set by agreement with VASP, so a repeat in VASP isn't wholly independent. "}, "run_times": ["melt and quench of 2 cells with the learned potential PET-MAD, 64 runs (165 atoms): 2,134 to 5,197 s each on 4 vCPUs (AMD EPYC, Intel Xeon).", "r²SCAN relaxation in our DFT code, 128 runs (165 atoms): 143 to 984 s each on 16 vCPUs (AMD EPYC, Intel Xeon).", "HSE06 single point in our DFT code, 4 runs (165 atoms): 661 to 1,002 s each on 16 vCPUs (AMD EPYC, Intel Xeon)."]}